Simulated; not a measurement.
{"formula": "InGa3", "space_group": "P6_3/mmc", "property": "relaxed structure and formation energy", "method": {"name": "r²SCAN", "program": "dft", "known_error": "On alloys and other crystals with few anions or none in our tests, it missed measured formation enthalpies by 0.05 eV per atom and volumes by 1.5% on average. Its competing phases and elements may have used any of our builds. Put on one zero, their energies agreed within 0.13 meV per atom in nine of ten, but about one magnetic run in fifty ended in another state."}, "notes": ["DFT took every step of the relaxation. No distortion of lower symmetry was looked for, except any that an order of spins or orbitals brings, so the crystal may be unstable against one.", "The hull is built from a list of measured and predicted phases of these elements, in the same method. Most of those were relaxed by a learned potential and then loosely by DFT, which in a few left the potential's cell as it was.", "The states at the Fermi level are averaged over about 0.1 eV.", "The formation energy is relative to tetragonal In and α-Ga."], "caution": "Some of these results are doubtful; see the notes after them.", "structure": {"cell": {"a": 6.222, "c": 4.841}, "sites": [["In", "2c", "1/3", "2/3", 0.25], ["Ga", "6h", 0.8432, 0.6864, 0.25]], "relaxed_in": "r²SCAN", "before_relaxation": {"source": "a calculated one from the Alexandria database", "space_group": "P6_3/mmc", "cell": {"a": 6.091, "c": 5.232}, "sites": [["In", "2c", "1/3", "2/3", 0.25], ["Ga", "6h", 0.8377, 0.6754, 0.25]]}}, "values": {"formation_energy_eV_per_atom": 0.15, "energy_above_hull_meV_per_atom": 150, "cohesive_energy_eV_per_atom": 2.58, "band_gap_eV": 0.0, "states_at_fermi_level_per_eV_per_atom": 0.42, "unenhanced_sommerfeld_coefficient_mJ_per_K2_per_mol_of_atoms": 0.98, "density_g_per_cm3": 6.63, "volume_Å3_per_atom": 20.29, "magnetic_order": "none", "dimensions_of_bonding": 3, "is_polar": false, "nearest_neighbours_Å": {"Ga–Ga": 2.93, "In–Ga": 3.08}, "neighbours": {"In": "12 Ga (6 at 3.08 and 6 at 3.11 Å) [anticuboctahedron]", "Ga": "8 Ga (2 at 2.93, 4 at 2.95 and 2 at 3.30 Å) and 4 In (2 at 3.08 and 2 at 3.11 Å) [anticuboctahedron]"}, "lowest_mixture_of_other_formulas": [{"formula": "Ga", "share_of_atoms": 0.75}, {"formula": "In", "share_of_atoms": 0.25}], "energy_above_that_mixture_meV_per_atom": 150, "lower_form_from_a_second_start": {"space_group": "P6_3/mmc", "cell": {"a": 6.89, "c": 4.092}, "sites": [["In", "2c", "1/3", "2/3", 0.25], ["Ga", "6h", 0.8464, 0.6928, 0.25]]}}, "notes_on_the_results": {"notes": ["Started from a learned potential's guess instead, DFT relaxes the crystal into another form, with space group P6_3/mmc and 21.03 Å³ per atom, which is 3 meV per atom lower.", "Neighbours in that form: In has 12 Ga (6 at 2.96 and 6 at 3.45 Å) [distorted anticuboctahedron]. Ga has 6 Ga (4 at 2.75 and 2 at 3.18 Å) and 4 In (2 at 2.96 and 2 at 3.45 Å).", "The other values and the later notes are of the crystal, and not of that form.", "Another structure of this formula, one from Alexandria in space group Cmcm, lies 74 meV per atom below the crystal. That structure has a formation energy of 0.076 eV per atom and 20.3 Å³ per atom, and is listed with 8 atoms in its primitive cell. On its own mesh of k-points, that structure's gap is zero in r²SCAN.", "No moments survive from a start with parallel spins."]}, "run_times": {"relaxation_and_ground_state": ["The learned potential PET-MAD, first guess at the structure, which DFT may not use (8 atoms): 14 s on 4 vCPUs (Intel Xeon).", "r²SCAN single point, 7 runs (8 atoms): from 4 s (225 k-points, light settings) to 14 s (768 k-points) on 4 vCPUs, summing to 67 s.", "r²SCAN relaxation, 5 runs (8 atoms): from 5 s (5×5×5 k-mesh, 5 steps) to 16 s (288 k-points, 10 steps) on 4 vCPUs, summing to 51 s.", "r²SCAN relaxation, 2 runs (8 atoms): 7 s (704 k-points, 9 steps) and 10 s (768 k-points, 6 steps) on 16 vCPUs.", "r²SCAN single point with band energies (8 atoms, 392 k-points, bands at 148 k-points): 7 s on 16 vCPUs (Intel Xeon).", "Together these used 15 vCPU-minutes."]}}